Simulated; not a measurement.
{"series": "Permittivity and gap: perovskite SrTiO₃ with 4 M for Sr in 8 formula units, with its cations in a quasi-random order, as a (111) film at +2% biaxial strain", "what_changes": "M", "about": "These values are gathered from the members' own records, and the series may have further members that aren't given here. A pair of members is compared in the methods that have both. The methods disagree on it if two put it in opposite orders, each by more than any stated margin, and it's otherwise too close to tell if one is within that margin. Signs are counted likewise. A percentage is null where the mean size is within the margin. Agreement between methods doesn't show that they're right.", "quantities": [{"quantity": "1000 over the static permittivity normal to the film", "methods_and_checks": ["DFT in VASP at 0 K, in small ordered cells, from structures that the learned potential PET-MAD proposed. Each functional has its own relaxations. A ferroelectric cell's permittivity is that of one frozen domain. So a dopant or strain that makes it more polar can lower it here, and yet raise it at room temperature, by bringing the Curie point nearer. No such permittivity has a check against measurements. Of the checks against measurements that bear on such cells, r²SCAN+rVV10 passed 2 and missed 4, as the members' records say. It missed the check of changes with doping and alloying. A doped cell is one arrangement in one shape of cell, either of which can decide the sign of a change. Undoped SrTiO₃ is slightly ferroelectric here in r²SCAN+rVV10 and PBEsol, but not in the LDA, so a change that undoes this can raise its permittivity. The real crystal isn't polar even when cold, because of its ions' quantum motion, which is left out here."], "members": [{"member": "Ba", "note": "As the cell repeats, its added Ba atoms form an endless network of sites under 4 Å apart. By formal charges, its ions' shifts give a polarisation in µC/cm² of 26 in r²SCAN+rVV10, 26.9 in PBEsol and 22.2 in the LDA. Its own record lists a doubt.", "r²SCAN+rVV10": 18.5, "PBEsol": 17.3, "LDA": 12.7}, {"member": "Ca", "note": "As the cell repeats, its added Ca atoms form an endless network of sites under 4 Å apart. Its own record lists a doubt."}]}, {"quantity": "1000 over the mean static permittivity", "methods_and_checks": ["DFT in VASP at 0 K, in small ordered cells, from structures that the learned potential PET-MAD proposed. Each functional has its own relaxations. A ferroelectric cell's permittivity is that of one frozen domain. So a dopant or strain that makes it more polar can lower it here, and yet raise it at room temperature, by bringing the Curie point nearer. No such permittivity has a check against measurements. Of the checks against measurements that bear on such cells, r²SCAN+rVV10 passed 2 and missed 4, as the members' records say. It missed the check of changes with doping and alloying. A doped cell is one arrangement in one shape of cell, either of which can decide the sign of a change. Undoped SrTiO₃ is slightly ferroelectric here in r²SCAN+rVV10 and PBEsol, but not in the LDA, so a change that undoes this can raise its permittivity. The real crystal isn't polar even when cold, because of its ions' quantum motion, which is left out here."], "members": [{"member": "Ba", "note": "As the cell repeats, its added Ba atoms form an endless network of sites under 4 Å apart. By formal charges, its ions' shifts give a polarisation in µC/cm² of 26 in r²SCAN+rVV10, 26.9 in PBEsol and 22.2 in the LDA. Its own record lists a doubt.", "r²SCAN+rVV10": 17.7, "PBEsol": 16.2, "LDA": 11.0}, {"member": "Ca", "note": "As the cell repeats, its added Ca atoms form an endless network of sites under 4 Å apart. Its own record lists a doubt.", "PBEsol": 8.0}]}, {"quantity": "the permittivity between fields of ±1 MV/cm normal to the film", "methods_and_checks": ["DFT in VASP at 0 K, in small ordered cells, from structures that the learned potential PET-MAD proposed. Each functional has its own relaxations. Of the checks against measurements that bear on such cells, r²SCAN+rVV10 passed none and missed 1, as the members' records say. A doped cell is one arrangement in one shape of cell, either of which can decide the sign of a change."], "members": [{"member": "Ba", "note": "As the cell repeats, its added Ba atoms form an endless network of sites under 4 Å apart. Its own record lists a doubt.", "r²SCAN+rVV10": 54.4, "PBEsol": 58.0, "LDA": 84.6}, {"member": "Ca", "note": "As the cell repeats, its added Ca atoms form an endless network of sites under 4 Å apart. The field switches it in r²SCAN+rVV10 and the LDA. Its own record lists a doubt."}]}, {"quantity": "the gap, in eV", "methods_and_checks": ["DFT in VASP at 0 K, in small ordered cells, from structures that the learned potential PET-MAD proposed. Each functional has its own relaxations, but for the hybrids and any G₀W₀, which are on the r²SCAN+rVV10 structures. Of the checks against measurements that bear on such cells, HSE06 passed 1 and missed none, as the members' records say. A doped cell is one arrangement in one shape of cell, either of which can decide the sign of a change."], "members": [{"member": "Ba", "note": "As the cell repeats, its added Ba atoms form an endless network of sites under 4 Å apart. Its own record lists a doubt.", "r²SCAN+rVV10": 2.68, "PBEsol": 2.28, "LDA": 2.07, "HSE06": 3.79, "dielectric-dependent hybrid": 3.84}, {"member": "Ca", "note": "As the cell repeats, its added Ca atoms form an endless network of sites under 4 Å apart. Its own record lists a doubt.", "r²SCAN+rVV10": 2.51, "PBEsol": 2.17, "LDA": 2.1, "HSE06": 3.65, "dielectric-dependent hybrid": 3.69}], "agreement": {"margin": 0.02, "all methods": {"on_each_member's_sign": {"agree": 2, "disagree": 0}, "on_each_pair's_order": {"agree": 0, "disagree": 1}}, "PBEsol against r²SCAN+rVV10": {"on_each_member's_sign": {"agree": 2, "disagree": 0}, "on_each_pair's_order": {"agree": 1, "disagree": 0}, "mean_difference": -0.37, "mean_absolute_difference_as_percent_of_the_mean_size": 14.3, "mean_absolute_difference_in_changes_between_members_as_percent_of_their_mean_size": 35.3}, "LDA against r²SCAN+rVV10": {"on_each_member's_sign": {"agree": 2, "disagree": 0}, "on_each_pair's_order": {"agree": 0, "disagree": 1}, "mean_difference": -0.51, "mean_absolute_difference_as_percent_of_the_mean_size": 19.7, "mean_absolute_difference_in_changes_between_members_as_percent_of_their_mean_size": 117.6}, "HSE06 against r²SCAN+rVV10": {"on_each_member's_sign": {"agree": 2, "disagree": 0}, "on_each_pair's_order": {"agree": 1, "disagree": 0}, "mean_difference": 1.12, "mean_absolute_difference_as_percent_of_the_mean_size": 43.4, "mean_absolute_difference_in_changes_between_members_as_percent_of_their_mean_size": 17.6}, "dielectric-dependent hybrid against r²SCAN+rVV10": {"on_each_member's_sign": {"agree": 2, "disagree": 0}, "on_each_pair's_order": {"agree": 1, "disagree": 0}, "mean_difference": 1.17, "mean_absolute_difference_as_percent_of_the_mean_size": 45.1, "mean_absolute_difference_in_changes_between_members_as_percent_of_their_mean_size": 11.8}}}]}